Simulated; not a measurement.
{"formula": "RbCeAlS4", "space_group": "P2_1/m", "property": "orbital make-up of the electronic states", "method": {"name": "r²SCAN+rVV10, with Löwdin's projections of the states", "program": "our DFT code", "known_error": "In our tests on 61 crystals, our DFT code and VASP agreed within 0.05 eV on a centre and 1 point on a share nine times in ten, but another choice of orbitals often changes a share by 10 to 60% of itself, and typically moves a centre by 0.1 eV, or by 0.3 for an early metal's d and 0.7 for a metal's p."}, "notes": ["Our DFT code projects the states on free atoms' orbitals, made orthogonal by Löwdin's method, and our own script averages over energy, so counts and shares are approximate.", "A shell's centre is the mean energy of the middle 80% of its filled states, over all its element's atoms, and its marks are the means around their 10% and 90% points. Its count includes its share of the bonds, so a formally empty shell has one too.", "Energies are from the valence-band top, and states are counted down to −12 eV, or −17 for Rb 4p, Ce 5d, Al 3p and S 3p. A shell may have gaps between its marks, so its centre is a mean and needn't be a level. Weight in a distant band can pull a mark far out, and the centre too.", "The shares of the highest filled and the lowest empty state are means over any states that are degenerate with them. Those within 0.3 eV can differ, since a flatter band nearby can outweigh that state.", "The rest of the states lies in shells that aren't named, such as most elements' outer s, or in no orbital, as between the atoms. Most metals' empty p shells aren't projected on, so their neighbours' counts and shares take in part of that weight.", "The d shell of Ce is wide enough to take in part of the neighbours' states, so its weight in the filled states can be too high.", "These states are calculated without spin–orbit coupling, which would split Ce 4f and Rb 4p.", "The remaining notes are on the crystal's structure and ground state.", "r²SCAN leaves the 4f electron of trivalent Ce at the Fermi level, which can make an insulator a metal. A partly filled 4f shell has several states in r²SCAN, and a calculation can end in one that is up to 0.1 eV per atom above the lowest."], "caution": "The crystal's structure or ground state is in some doubt; see the notes after the results.", "values": {"filled_shells": {"Rb 4p": {"electrons_per_atom": 6.0, "centre_eV": -10.16, "lower_mark_eV": -10.3, "upper_mark_eV": -10.1}, "Ce 5d": {"electrons_per_atom": 2.0, "centre_eV": null, "lower_mark_eV": null, "upper_mark_eV": -1.3}, "Ce 4f": {"electrons_per_atom": 1.0, "centre_eV": -1.19, "lower_mark_eV": -2.4, "upper_mark_eV": -0.6}, "Al 3p": {"electrons_per_atom": 1.6, "centre_eV": null, "lower_mark_eV": null, "upper_mark_eV": -2.1}, "S 3p": {"electrons_per_atom": 4.7, "centre_eV": -2.0, "lower_mark_eV": -3.9, "upper_mark_eV": -0.8}}, "shares_within_0.3_eV_of_the_valence_band_top_percent": {"S 3p": 86, "Ce 4f": 10, "Ce 5d": 2, "the rest": 2}, "shares_within_0.3_eV_of_the_conduction_band_bottom_percent": {"Ce 4f": 96, "S 3p": 3, "Ce 5d": 1, "the rest": 1}, "shares_of_the_highest_filled_state_percent": {"S 3p": 94, "Ce 5d": 4, "Ce 4f": 1, "the rest": 2}, "shares_of_the_lowest_empty_state_percent": {"Ce 4f": 98, "S 3p": 1}}, "structure": {"cell": {"a": 6.51, "b": 6.545, "c": 8.964, "beta": 108.82}, "sites": [["Rb", "2e", 0.24, 0.25, 0.4423], ["Ce", "2e", 0.2668, 0.25, 0.9461], ["Al", "2e", 0.7236, 0.25, 0.8289], ["S", "2e", 0.9239, 0.25, 0.6719], ["S", "2e", 0.9433, 0.25, 0.0777], ["S", "4f", 0.4866, 0.5077, 0.797]], "relaxed_in": "r²SCAN+rVV10", "starting_structure": "a calculated one from the Alexandria database"}, "ground_state": {"method": "r²SCAN+rVV10", "program": "our DFT code", "energy_above_hull_meV_per_atom": 71, "magnetic_order": "none"}, "notes_on_the_results": {"notes": ["Part of Ce 5d lies far down, among the s bands, which pull its lower mark down to −11.9 eV, and can pull its centre too, which comes out at −3.61 eV, so neither is given as a value.", "Part of Al 3p lies far down, among the s bands, which pull its lower mark down to −12.0 eV, and can pull its centre too, which comes out at −6.33 eV, so neither is given as a value.", "The highest energy at which Rb 4p holds most of the states is −10.04 eV, and the next band begins 4.80 eV above that.", "The remaining notes are on the crystal's structure and ground state.", "At its size, the gap in r²SCAN+rVV10 is typically 20 to 40% too narrow, by our tests, and can be under half the real one.", "Its Ce comes out tetravalent, with no moment, which is doubtful in a compound without N, O, F or Cl: in our tests Ce was trivalent in all 30 such compounds that had a gap and a measured structure, though most of their formulas ask for that. So the real crystal, if it exists, may have moments on Ce, and then a narrower gap or none, whatever the method's usual error."]}, "run_times": {"this_property": ["Our DFT code, r²SCAN+rVV10 single point with density of states (14 atoms, 100 k-points, 567-point k-mesh for the density of states): 46 s on 16 vCPUs (Intel Xeon)."]}}